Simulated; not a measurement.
{"formula": "Y2Ti2O7", "space_group": "Fd-3m", "property": "relaxed structure and ground state", "method": {"name": "revPBE", "program": "dft", "in_general": "The crystal is relaxed with density functional theory in a plane-wave PAW code, using revPBE, a GGA functional, with spin. DFT starts from a learned potential's guess (PET-MAD or PET-OMat) where that lies near the starting structure, and from the starting structure too where the guess goes far. A few collinear magnetic orders are tried wherever a moment survives, and the relaxation keeps the starting symmetry unless such an order lowers it. All this is at 0 K, for perfectly ordered crystals, without zero-point energy, spin–orbit coupling, a Hubbard U or long-range dispersion forces."}, "structure": {"origin_choice": 2, "cell": {"a": 10.217}, "sites": [["Y", "16c", 0, 0, 0], ["Ti", "16d", 0.5, 0.5, 0.5], ["O", "8a", 0.125, 0.125, 0.125], ["O", "48f", 0.4205, 0.125, 0.125]], "relaxed_in": "revPBE", "starting_structure": "a measured one from the Crystallography Open Database", "before_relaxation": {"space_group": "Fd-3m", "origin_choice": 2, "cell": {"a": 10.099}, "sites": [["Y", "16c", 0, 0, 0], ["Ti", "16d", 0.5, 0.5, 0.5], ["O", "8a", 0.125, 0.125, 0.125], ["O", "48f", 0.4247, 0.125, 0.125]]}}, "values": {"volume_Å3_per_atom": 12.12, "density_g_per_cm3": 4.8, "formation_energy_eV_per_atom": -3.16, "band_gap_eV": 2.78, "least_direct_gap_eV": 2.81, "magnetic_order": "none"}, "measured": ["Measured at 293 K: a = 10.099 Å (Chtoun et al., European Journal of Solid State and Inorganic Chemistry 34, 553, 1997; COD 4030878). The relaxed volume is 3.5% larger. In the measured cell, the relaxed fractional coordinates put every atom within 0.05 Å of its measured place."], "notes_on_the_results": {"notes": ["Relaxed Y₂Ti₂O₇: space group Fd-3m, 22 atoms in the primitive cell, 12.12 Å³ per atom, 4.80 g/cm³", "Neighbours: Y has 8 O (2 at 2.21 and 6 at 2.51 Å, the nearest two 180° apart). Ti has 6 O at 1.98 Å [TiO₆ octahedron, angles 84 to 96°]. O1 has 4 Y at 2.21 Å. O2 has 2 Ti at 1.98 Å (132° apart) and 2 Y at 2.51 Å. The shortest Y–Y distance is 3.61 Å, Y–Ti 3.61 Å and Ti–Ti 3.61 Å.", "Formation energy: −3.160 eV per atom, from hcp Y (space group P6_3/mmc), hcp Ti (space group P6_3/mmc) and O₂ molecules.", "Magnetism: no moments survive from a start with parallel spins.", "Band gap (revPBE): 2.78 eV, indirect, from X to Γ. The least direct gap is 2.81 eV, at Γ."]}, "run_times": {"this_calculation": ["revPBE single point, 2 runs (22 atoms): 5 s (5×5×5 k-mesh) and 13 s (4×4×4 k-mesh, spin-polarised) on 4 vCPUs (AMD EPYC).", "revPBE relaxation (22 atoms, 4×4×4 k-mesh, 5 steps): 22 s on 4 vCPUs (AMD EPYC).", "revPBE single point with band energies, 2 runs (22 atoms, 4×4×4 k-mesh): 9 s (bands at 20 k-points) and 9 s (bands at 5 k-points) on 4 vCPUs.", "Together these used 3.9 vCPU-minutes."]}}